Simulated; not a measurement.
{"molecule": "WBr5", "what": "The cross section and rate for the ionisation of tungsten pentabromide by electrons, with its polarisability, in the gas", "formula": "Br5W", "about": "Each species is calculated as one molecule in vacuum, in its lowest form found. Molecules are chosen to fill series, and some have never been made.", "series": ["The ions of MBr5, in the gas", "The ions of WX5, in the gas", "The ions of WCl₅₋ₙBrₙ, in the gas", "The ions of WBrₙ, in the gas"], "method": {"structure": "The lowest form found of the neutral, a doublet, from starts that the learned potential OrbMol-v2 proposed. It was relaxed in ωB97X-D3(BJ), in PySCF.", "cross_section": "The binary-encounter-Bethe (BEB) model of Kim and Rudd (Phys. Rev. A 50, 3954), a formula with no fitted constant, on the binding and kinetic energies of Hartree–Fock orbitals from PySCF 2.15.1. Those are in def2-TZVP. The level with the largest share (60%) of the orbital that ωB97X-D3(BJ)'s ion lacks is moved to ωB97M-V's vertical ionisation energy, as is any that lies above that, and the others keep Hartree–Fock's energies, which are often too deep. The rates depend strongly on those levels, so they're rougher than the peak. It's the total over all the ions that a collision gives, but leaves out excitation followed by autoionisation. Orbitals of like energies are listed together. Atoms beyond Ne have that basis uncontracted, and SBKJC core potentials, after Huo and Kim (Chem. Phys. Lett. 319, 576). Ionisation from those cores is left out.", "on_G₀W₀'s_levels": "The same sum, on ωB97X-D3(BJ)'s orbitals in that basis, with their binding energies from PySCF's G₀W₀ (density-fitted, by analytic continuation), and with no level moved. Each estimates a band of the photoelectron spectrum, without spin–orbit coupling, though beyond about 20 eV a real band often breaks up into satellites. Levels that DFT puts deeper than 40 eV only keep DFT's energies, and are marked so. A level's make-up is Löwdin's, in the free atoms' orbitals. Each spin has levels of its own, which only roughly stand for the ion's multiplets.", "dipole_and_polarisability": "ωB97M-V without its VV10 term, in PySCF, with all electrons in x2c-TZVPPall and diffuse functions. The polarisability is the electronic part alone, from the dipole in small static fields."}, "checks_against_measurements": ["On 1 measured peak cross section of a transition metal's compound, BEB on Hartree–Fock's levels is off by 0.30 Å² (2.0%), but that is too few to judge. BEB on G₀W₀'s levels is off by 9.7%.", "The rates, and the cross sections away from the peak, aren't checked.", "On 23 measured first photoelectron bands of transition metals' compounds (mostly closed shells), G₀W₀ is off by a mean of 0.25 eV (2.6%) and at most 0.7 eV, which passes the limit of 5% that was set beforehand. Their deeper levels aren't checked.", "On 16 measured polarisabilities (of hydrides, halides, three metallocenes and OsO4), ωB97M-V is off by a mean of 0.31 Å³ (3.6%), which passes the limit of 6% that was set beforehand, as do its trends. It had no case like this one, so this counts as unchecked."], "doubts": ["Some of these results are doubtful; see the notes after them."], "vertical_ionisation_energy_eV": {"ωB97M-V": 8.65, "PBE0-D3(BJ)": 8.28, "r²SCAN-D4": 8.02, "B2GP-PLYP-D3(BJ)": 7.98, "CCSD(T)": 8.27}, "Hartree–Fock_orbitals_[binding_eV,kinetic_eV,electrons]": [[10.6, 20.6, 1], [10.6, 29.5, 1, "moved to the ionisation energy"], [11.0, 20.6, 3], [11.1, 24.2, 1], [11.3, 19.6, 3], [11.3, 21.1, 1], [11.6, 19.3, 1], [12.0, 18.6, 2], [13.2, 17.2, 3], [13.5, 18.3, 3], [13.9, 16.6, 1], [14.3, 17.9, 2], [14.6, 24.4, 4], [14.8, 23.6, 1], [15.2, 25.6, 1], [15.6, 19.5, 2], [16.1, 31.6, 1], [28.0, 14.4, 4], [28.8, 14.3, 4], [29.6, 13.6, 2], [56.7, 50.5, 2], [58.3, 50.3, 2], [59.3, 50.0, 2], [98.6, 36.9, 2]], "BEB_cross_section_Å²": {"10 eV": 0.134, "12 eV": 0.888, "15 eV": 3.96, "20 eV": 10.1, "30 eV": 17.2, "50 eV": 22.3, "70 eV": 22.8, "100 eV": 21.5, "200 eV": 16.3, "500 eV": 9.26, "1000 eV": 5.53}, "its_peak": {"eV": 64, "Å²": 22.9}, "BEB_rate_coefficient_for_Maxwellian_electrons_m³_per_s": {"kT = 2 eV": {"value": 6.2e-16, "with_the_methods'_highest_and_lowest_ionisation_energies": [6.2e-16, 7.1e-16]}, "kT = 3 eV": {"value": 5.3e-15, "with_the_methods'_highest_and_lowest_ionisation_energies": [5.3e-15, 5.6e-15]}, "kT = 5 eV": {"value": 3.5e-14, "with_the_methods'_highest_and_lowest_ionisation_energies": [3.5e-14, 3.6e-14]}, "kT = 10 eV": {"value": 1.7e-13, "with_the_methods'_highest_and_lowest_ionisation_energies": [1.7e-13, 1.8e-13]}}, "on_G₀W₀'s_levels": {"G₀W₀_levels_[binding_eV,kinetic_eV,electrons,make-up]": [[8.4, 38.7, 1, "53% Br 4p, 46% W 5d"], [9.8, 20.9, 1, "99% Br 4p"], [10.1, 21.1, 3, "98% Br 4p"], [10.4, 19.9, 5, "99% Br 4p"], [10.6, 19.4, 1, "99% Br 4p"], [11.1, 18.8, 2, "99% Br 4p"], [12.2, 18.0, 6, "96% Br 4p"], [12.7, 17.8, 1, "76% Br 4p, 23% W 5d"], [13.1, 19.2, 2, "70% Br 4p, 29% W 5d"], [13.2, 25.1, 5, "61% Br 4p, 36% W 5d"], [13.5, 25.1, 2, "64% Br 4p, 28% W 5d"], [14.2, 19.8, 2, "76% Br 4p"], [23.7, 14.6, 4, "92% Br 4s"], [24.4, 14.4, 4, "92% Br 4s"], [25.1, 13.8, 2, "86% Br 4s"], [51.8, 50.2, 4, "99% W 5p", "DFT's"], [52.5, 50.1, 2, "98% W 5p", "DFT's"], [87.9, 37.4, 2, "98% W 5s", "DFT's"]], "BEB_cross_section_Å²": {"10 eV": 0.164, "12 eV": 1.81, "15 eV": 6.38, "20 eV": 13.4, "30 eV": 21.4, "50 eV": 26.5, "70 eV": 26.7, "100 eV": 24.9, "200 eV": 18.6, "500 eV": 10.4, "1000 eV": 6.21}, "its_peak": {"eV": 60, "Å²": 26.9}, "BEB_rate_coefficient_for_Maxwellian_electrons_m³_per_s": {"kT = 2 eV": 1e-15, "kT = 3 eV": 8e-15, "kT = 5 eV": 4.8e-14, "kT = 10 eV": 2.2e-13}, "agreement": "Its first level, at 8.40 eV, is 2% below ωB97M-V's vertical ionisation energy without its spin–orbit shift. Its peak is 18% above that on Hartree–Fock's levels, and its rate at kT = 3 eV is 51% above theirs."}, "in_ωB97M-V": {"dipole_moment_D": 1.09, "mean_polarisability_Å³": 24.3}, "atoms_in_ωB97X-D3(BJ)_Å": "W 0.000 0.000 0.000; Br -1.450 -1.824 0.328; Br -1.371 1.519 1.323; Br 1.562 -1.282 -1.362; Br -0.338 1.440 -1.874; Br 1.778 0.379 1.547", "notes_on_the_results": {"doubts": ["ωB97M-V is 0.39 eV from CCSD(T) for the vertical ionisation energy, so the main value is unsure."]}, "run_times": ["ωB97X-D3(BJ) relaxations of a neutral species, with its vibrations, and its single points in four functionals and with spin–orbit coupling, and its ions at that structure, its Hartree–Fock orbitals and its dipole in small fields, in PySCF (6 atoms): 2,890 s on 8 vCPUs (AMD EPYC).", "ωB97X-D3(BJ) single points of a neutral and its cation, with the neutral's Hartree–Fock orbitals and G0W0 levels, in PySCF (6 atoms): 524 s on 8 vCPUs (AMD EPYC)."]}